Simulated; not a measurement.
{"formula": "CoFe3V2(PO4)6", "space_group": "P1", "property": "refractive index and optical absorption", "method": {"name": "r²SCAN+U by independent particles, moved to HSE06's gap, without excitons, local fields, phonons or spin–orbit coupling", "program": "dft", "known_error": "We have no test on magnets, and in our tests on 54 other crystals with direct gaps over 1.2 eV, it missed the refractive index measured below the gap by 3% on average."}, "notes": ["The onsets share the error of HSE06's gap. In our tests on 44 magnetic insulators of 3d metals, HSE06 missed the measured gap, mostly an edge of absorption, by 0.7 eV on average, and was usually too wide.", "Coordinates of k are in the reciprocal axes of the conventional cell.", "The remaining notes are on the crystal's structure and ground state.", "In our tests on oxides, the gap in r²SCAN with a U missed measured ones by 0.5 eV on average, and was about as often too wide as too narrow.", "r²SCAN+U can choose the wrong magnetic order, or give one to a crystal that really has none.", "With a U, an order of the d orbitals can distort a crystal far more than it really does."], "caution": "Some of these results are doubtful; see the notes after them.", "values": {"refractive_index_at_long_wavelengths": 1.84, "electronic_permittivity": 3.39, "refractive_index_at_589_nm": 1.91, "refractive_index_at_589_nm_by_polarisation": {"at 17° from c": 1.88, "at 42° from b": 1.9, "at 25° from a": 1.94}, "birefringence_at_long_wavelengths": 0.051, "birefringence_at_589_nm": 0.062, "abbe_number": null, "onset_of_direct_absorption_at_1_per_μm_eV": 2.75, "onset_above_band_gap_eV": 0.05, "onset_of_direct_absorption_at_10_per_μm_eV": 3.82, "direct_absorption_at_589_nm_per_μm": 0, "efficiency_of_an_ideal_solar_cell_0.5_μm_thick_by_direct_absorption_percent": 5.3}, "structure": {"cell": {"a": 8.272, "b": 8.294, "c": 8.388, "alpha": 61.8, "beta": 61.87, "gamma": 62.32}, "sites": [["Co", "1a", 0, 0, 0], ["Fe", "1a", 0.2907, 0.2926, 0.2952], ["Fe", "1a", 0.5018, 0.5007, 0.4992], ["Fe", "1a", 0.7916, 0.7933, 0.7954], ["V", "1a", 0.1444, 0.1466, 0.1466], ["V", "1a", 0.6469, 0.647, 0.6477], ["P", "1a", 0.0984, 0.695, 0.3968], ["P", "1a", 0.1944, 0.6006, 0.8971], ["P", "1a", 0.3944, 0.0968, 0.6955], ["P", "1a", 0.5985, 0.8978, 0.1949], ["P", "1a", 0.6957, 0.3973, 0.0991], ["P", "1a", 0.8969, 0.1961, 0.6004], ["O", "1a", 0.0409, 0.6452, 0.8203], ["O", "1a", 0.0509, 0.2095, 0.3985], ["O", "1a", 0.0854, 0.8981, 0.2423], ["O", "1a", 0.1408, 0.54, 0.3236], ["O", "1a", 0.1531, 0.754, 0.9725], ["O", "1a", 0.2056, 0.3968, 0.0512], ["O", "1a", 0.2384, 0.0818, 0.8963], ["O", "1a", 0.2535, 0.652, 0.4711], ["O", "1a", 0.3248, 0.1383, 0.5387], ["O", "1a", 0.3946, 0.0514, 0.2073], ["O", "1a", 0.3989, 0.5873, 0.7429], ["O", "1a", 0.4676, 0.254, 0.6537], ["O", "1a", 0.5397, 0.322, 0.142], ["O", "1a", 0.5496, 0.8936, 0.711], ["O", "1a", 0.5848, 0.7434, 0.3958], ["O", "1a", 0.6443, 0.824, 0.0402], ["O", "1a", 0.6526, 0.469, 0.2548], ["O", "1a", 0.7096, 0.5525, 0.8984], ["O", "1a", 0.7426, 0.4003, 0.5848], ["O", "1a", 0.7551, 0.9738, 0.153], ["O", "1a", 0.8193, 0.0418, 0.6439], ["O", "1a", 0.8943, 0.708, 0.5516], ["O", "1a", 0.8995, 0.2433, 0.0843], ["O", "1a", 0.9692, 0.1559, 0.7549]], "relaxed_in": "r²SCAN+U (U = 2.3 eV on Co, 2.5 eV on Fe and 1 eV on V)", "starting_structure": "a calculated one from the Alexandria database"}, "ground_state": {"method": "r²SCAN+U", "program": "dft", "energy_above_hull_meV_per_atom": 69, "magnetic_order": "ferrimagnetic", "kind_of_order_is_decided_in_this_method": false}, "notes_on_the_results": {"notes": ["Every transition is moved up by 1.47 eV, which makes the least direct gap 2.75 eV, as in HSE06. The band gap in HSE06 is 2.70 eV, and without a phonon or the flip of a spin nothing is absorbed between the two.", "The transition across r²SCAN+U's least direct gap, at the zone-boundary point k = (0, 0, 0.5), is forbidden or nearly so: its Kane energy 2|p|²/m is under 0.01 eV. No transition at that point up to 3.0 eV higher has a mean Kane energy of 1 eV.", "Some polarisation reaches 1 per μm at 2.75 eV, and each has done so by 2.89 eV. But they don't all reach it at once until 3.23 eV.", "Up to 10 eV, the mean ε₂, smoothed by 0.1 eV, has peaks of 1.2 at 4.2 eV, 2.2 at 4.9 eV and 1.7 at 8.1 eV.", "The mean index rises by 0.0686 from 656 to 486 nm, for an Abbe number of 13.2, which doesn't count, since the crystal absorbs at or near those wavelengths.", "Sunlight (AM1.5G) offers 4.0 mA/cm² above the band gap of 2.70 eV, of which a film 500 nm thick on a mirror, with no reflection at its front, absorbs 2.4. With only the radiative loss of a perfect absorber with that gap, a film's efficiency would be 5.3%. That is as uncertain as the absorption near the edge.", "The shift exceeds the gap that it corrects, so the strength of the absorption near the edge is uncertain. Where that absorption is strong, the index is uncertain too, even at long wavelengths. In a magnet one shift for all transitions is crude, and those within an ion's own shell, which colour many such crystals, are missing.", "The remaining notes are on the crystal's structure and ground state.", "The crystal's relaxation began in space group R3 with 36 atoms in the primitive cell, and didn't keep that symmetry.", "The magnetic order is undecided, since the lowest states are too close to rank with confidence."]}, "run_times": {"this_property": ["HSE06 single point with band energies (36 atoms, 3×3×3 k-mesh, bands at 8 k-points, spin-polarised): 3.2 min on 32 vCPUs (AMD EPYC).", "r²SCAN+U single point with independent-particle optics (36 atoms, 144 k-points, 36-point k-mesh for the optics, 260 bands, k·p interpolation between the k-points, spin-polarised): 4.9 min on 16 vCPUs (AMD EPYC).", "r²SCAN+U single point with independent-particle optics (36 atoms, 144 k-points, 1 k-point for the optics, 75 empty bands, spin-polarised): 11 min on 16 vCPUs (AMD EPYC).", "Together these used 5.9 vCPU-hours."]}}